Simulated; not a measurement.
{"formula": "BaMnO3", "space_group": "P6_3/mmc", "property": "lattice thermal conductivity", "of": {"temperature_K": 300}, "method": {"name": "the phonons' Boltzmann equation with three-phonon, four-phonon and isotope scattering but none by spins, and wave-like tunnelling between branches, on forces from r²SCAN+U", "program": "The DFT code, phono3py 4.13 and FourPhonon 1.3, with our own scripts for the force constants", "known_error": "In our test of r²SCAN near 300 K on 44 crystals that are bonded in three dimensions, it lay typically 13% above single crystals' measured values and 50% above polycrystals', and one in ten was off by a factor of 2. None of those was a metal or a magnet, or held hydrogen."}, "notes": ["The crystal is taken as perfectly ordered, and any mixing of its elements on one kind of site, as in a solid solution, would usually lower the conductivity, and greatly if their masses differ widely.", "The conductivity is a mean over directions, for the perfect lattice as it is at 0 K, whether or not that survives to this temperature.", "The force constants were fitted to the forces in 50 randomly displaced supercells, with Born charges found by perturbation theory with PBEsol+U, on the crystal as relaxed in that, with a U of 3.9 eV on Mn.", "The forces are those of the antiferromagnetic state that was calculated, at 0 K. Heat that the spins carry is left out, and so is their scattering of phonons. That scattering would lower the lattice's part, above all where the spins are disordered. In our test at 300 K, MnF₂, MnO and MnTe, and NiO and Fe₂O₃ with a U, came out at 0.7 to 1.4 times their measured conductivities, but Cr₂O₃ at 3.4 times.", "The strongest bonds set the cubic forces' share, which says little of a loosely held atom.", "The carriers' medians are weighted by the heat that each mode carries, and that of the free path needn't be the product of the other two. These medians follow whichever modes still carry the heat, so more scattering can raise them.", "Branches are counted from the lowest at each wavevector.", "The phonons' mesh has 405 wavevectors, and a listed mode's share of the heat is that of all its equivalent wavevectors together. The modes nearest Γ also stand for the longer waves that the mesh misses, so their shares, and those of the lowest frequencies, depend on the mesh.", "Tunnelling between branches is in the conductivity, and is left out of the shares of the heat and of the medians.", "An element's sites are numbered in the order in which the structure lists them.", "The heat capacity and the diffusivity too are the vibrations' alone.", "Wavevectors q are in the reciprocal axes of the conventional cell.", "The remaining notes are on the crystal's structure and ground state.", "In our tests on oxides, the gap in r²SCAN with a U missed measured ones by 0.5 eV on average, and was about as often too wide as too narrow.", "r²SCAN+U can choose the wrong magnetic order, or give one to a crystal that really has none."], "values": {"conductivity_W_per_m_K": 6.8, "conductivity_by_axis_W_per_m_K": {"a": 6.6, "b": 6.6, "c": 7.1}, "isotopically_pure_conductivity_W_per_m_K": 6.8, "conductivity_in_100_nm_grains_W_per_m_K": 4.4, "conductivity_by_axis_within_one_100_nm_grain_W_per_m_K": {"a": 4.1, "b": 4.1, "c": 5.1}, "frequency_below_which_heat_is_carried_in_100_nm_grains_cm-1": {"50%": 90, "90%": 318}, "percent_of_heat_by_the_lowest_three_branches_in_100_nm_grains": 38, "lattice_thermal_diffusivity_mm2_per_s": 2.6, "isochoric_heat_capacity_MJ_per_m3_K": 2.56, "heat_carriers": {"median_free_path_nm": 44, "median_speed_km_per_s": 3.0, "median_lifetime_ps": 16, "percent_of_heat_capacity_that_carries_half_the_heat": 0.81}, "frequency_below_which_heat_is_carried_cm-1": {"50%": 63, "90%": 249}, "percent_of_heat_by_frequency_cm-1": {"0 to 50": 35, "50 to 100": 37, "100 to 150": 7, "150 to 200": 7, "200 to 250": 5, "250 to 300": 3, "300 to 350": 2, "350 to 400": 2, "over 400": 4}, "percent_of_heat_by_branch": {"1": 15, "2": 20, "3": 21, "4": 5, "5": 8, "6": 3, "7 to 60": 28}, "modes_that_carry_the_most_heat": [{"branch": 3, "at": "q = (1/9, 0, 0)", "equivalent_wavevectors": 6, "frequency_cm-1": 47, "speed_km_per_s": 6.0, "lifetime_ps": 35, "percent_of_heat": 8.3}, {"branch": 2, "at": "q = (1/9, 0, 0)", "equivalent_wavevectors": 6, "frequency_cm-1": 27, "speed_km_per_s": 3.5, "lifetime_ps": 67, "percent_of_heat": 5.4}, {"branch": 2, "at": "q = (1/9, 0, 1/5)", "equivalent_wavevectors": 12, "frequency_cm-1": 41, "speed_km_per_s": 3.3, "lifetime_ps": 41, "percent_of_heat": 5.2}, {"branch": 3, "at": "q = (1/9, 0, 1/5)", "equivalent_wavevectors": 12, "frequency_cm-1": 59, "speed_km_per_s": 4.3, "lifetime_ps": 23, "percent_of_heat": 5.1}, {"branch": 1, "at": "q = (1/9, 0, 0)", "equivalent_wavevectors": 6, "frequency_cm-1": 25, "speed_km_per_s": 3.1, "lifetime_ps": 77, "percent_of_heat": 5.1}, {"branch": 1, "at": "q = (1/9, 0, 1/5)", "equivalent_wavevectors": 12, "frequency_cm-1": 36, "speed_km_per_s": 3.2, "lifetime_ps": 24, "percent_of_heat": 3.0}, {"branch": 3, "at": "q = (0, 0, 1/5)", "equivalent_wavevectors": 2, "frequency_cm-1": 47, "speed_km_per_s": 5.2, "lifetime_ps": 45, "percent_of_heat": 2.8}, {"branch": 5, "at": "q = (1/9, 1/9, 0)", "equivalent_wavevectors": 6, "frequency_cm-1": 78, "speed_km_per_s": 5.3, "lifetime_ps": 17, "percent_of_heat": 2.4}], "heat_capacity_weighted_anharmonic_linewidth_percent_of_frequency": 1.6, "cubic_forces_at_classical_thermal_displacements_percent_of_harmonic": 15, "four_phonon_percent_of_heat_carrying_phonons_scattering": 5, "tunnelling_percent_of_conductivity": 6}, "structure": {"cell": {"a": 5.647, "c": 9.227}, "sites": [["Ba", "2a", 0, 0, 0], ["Ba", "2c", "1/3", "2/3", 0.25], ["Mn", "4f", "1/3", "2/3", 0.6124], ["O", "6g", 0.5, 0, 0], ["O", "6h", 0.8118, 0.6236, 0.25]], "relaxed_in": "r²SCAN+U (U = 1.7 eV on Mn)", "starting_structure": "a calculated one from the Materials Project"}, "ground_state": {"method": "r²SCAN+U", "program": "dft", "energy_above_hull_meV_per_atom": 10, "magnetic_order": "antiferromagnetic"}, "notes_on_the_results": {"notes": ["The conductivity would be 5% higher without four-phonon scattering, and unchanged in the relaxation-time approximation.", "Our own correction for the longest sound waves, which phono3py's mesh samples poorly, gives 15% of the conductivity.", "The grains' walls are taken to scatter every phonon. The conductivity in grains includes 0.39 W/(m K) of tunnelling, which was calculated again with the walls' scattering added to the modes' widths. The values by axis within one grain include tunnelling.", "Tunnelling isn't calculated again for the mean values without four-phonon scattering and with one isotope of each element, but is held at 0.39 W/(m K).", "By the fitted force constants, the lowest optical mode at Γ is 74 cm⁻¹, moving the atoms mostly along c, with 79% of its kinetic energy on Ba (71% on Ba1) and 12% on Mn; and the lowest mode of the waves that double the cell, at A, is 55 cm⁻¹, moving the atoms mostly perpendicular to c, with 65% of its kinetic energy on Ba (36% on Ba1 and 29% on Ba2), 18% on O (11% on O1) and 18% on Mn. A mode can be low because its atoms are heavy, so these shares needn't show which atom is held most loosely.", "A separate calculation of its harmonic spectrum, by frozen waves, found no imaginary mode at its own wavevectors.", "The remaining notes are on the crystal's structure and ground state.", "The crystal lies 10 meV per atom above another structure of this formula, a measured one (COD 4002228) in space group P6_3/mmc too but with its atoms arranged differently."]}, "run_times": {"this_property": ["Drawing of randomly displaced supercells: 2 s on 4 vCPUs (AMD EPYC).", "r²SCAN+U single point, 54 runs (spin-polarised): from 11 s (60 atoms, 6 k-points) to 68 s (100 atoms, 6 k-points) on 16 vCPUs, summing to 29 min.", "PBEsol+U single point, 2 runs (20 atoms, spin-polarised): 11 s (48 k-points) and 35 s (196 k-points) on 4 vCPUs (AMD EPYC).", "PBEsol+U relaxation (20 atoms, 48 k-points, spin-polarised, 6 steps): 29 s on 4 vCPUs (AMD EPYC).", "PBEsol+U single point with band energies (20 atoms, 196 k-points, bands at 48 k-points, spin-polarised): 19 s on 16 vCPUs (AMD EPYC).", "PBEsol+U single point with band energies (20 atoms, 196 k-points, bands at 3 k-points, spin-polarised): 31 s on 4 vCPUs (AMD EPYC).", "PBEsol+U DFPT permittivity and Born charges with their ground state (20 atoms, 75 k-points, further k-points of its own for the field's response, spin-polarised): 25 s on 16 vCPUs (AMD EPYC).", "phono3py and FourPhonon, phonon Boltzmann transport with three-phonon scattering and randomly sampled four-phonon processes, after a fit of force constants to given forces (20 atoms, 405 three-phonon q-points): 3.7 min on 16 vCPUs (AMD EPYC).", "Together these used 9.0 vCPU-hours."]}}